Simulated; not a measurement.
{"material": "amorphous Ga₁₉Te₈₁", "family": "infrared chalcogenide glasses", "design": {"base": "Te", "second": "Ga", "second_percent": 19, "third": null, "third_percent": 0, "fourth": null, "fourth_percent": 0}, "nominal_atomic_percent": {"Ga": 19.0, "Te": 81.0}, "method": "One cell of this glass. A learned potential (a NEP) made a melt of about 100 atoms at 1400 K. The DFT code then cooled it on r²SCAN+rVV10's own forces, from 1200 to 300 K at 14 K/ps under 0.3 GPa, at Γ, with large-core PAW datasets, a cutoff of 300 eV, a smearing of 0.15 eV, steps of 12 fs and a loose convergence of the electrons. It then relaxed the atoms and the volume at 0 K, with its usual datasets. One cell's values scatter about the glass's. The load was chosen to bring six trial glasses near their measured densities when a learned potential cooled them. So fast a quench leaves more disorder than a real glass has, and the composition may really crystallise or unmix. The DFT code calculated the cells in r²SCAN+rVV10 at Γ, without spin. A cell counts as relaxed if no force is over 0.15 eV/Å. A learned potential proposes how the ions follow a strain or a field, and directions in which it slides are pinned. That can leave one cell's modulus a fifth too high. The moduli are Voigt's averages, an upper bound. Neighbours are counted within 0.4 Å of the sum of their covalent radii but not across four-membered rings, and their means are over the atoms. The mean bond length averages each kind of bond's median. The formation energy is from the elements' crystals, in the same build and at the same cutoff but on their own k-meshes, with no correction. The electrons' responses are plain r²SCAN's. ε∞ and the Born charges are by perturbation theory, on a shifted 2×2×2 mesh. The spectrum is the DFT code's, of independent electrons on a 2×2×2 mesh, with the empty bands raised by HSE06's shift. Tauc's line is fitted where α is 100,000 to 400,000 per cm. The index is at 1550 nm, from that spectrum alone. The index leaves out the defects' absorption, below the Tauc gap or under 0.25 eV in r²SCAN. From that cut up to the foot of the range of Tauc's fit, or to 0.2 eV above the cut if that is higher, ε₂ is capped by a curve of Tauc's form, (1 − cut/E)², which is scaled to meet the spectrum there, so that ε₂ falls to zero with no step. That shape is a choice. The cut, and the share of ε₂ that the cap keeps, are the whole glass's. A nearly gapless cell's index can be a fifth from the others'.", "check_against_measurements": "None of these values has been checked against measurements.", "atoms_in_the_cell": {"Ga": 20, "Te": 83}, "density_g_per_cm3": 5.526, "youngs_modulus_gpa": null, "mean_coordination": 2.796, "mean_bond_length_angstrom": 2.755, "formation_energy_ev_per_atom": -0.075, "static_dielectric_constant": 30.656, "refractive_index": 4.098, "tauc_gap_ev": 0.882, "bulk_modulus_gpa": null, "shear_modulus_gpa": null, "electronic_dielectric_constant": 15.172, "hse06_gap_between_levels_at_gamma_ev": 0.931, "failures": [], "structure_relaxed_by_dft": {"cubic_cell_side_angstrom": 15.328, "positions_angstrom": {"Ga": [[11.525, 1.589, 8.461], [0.218, 5.337, 8.476], [10.545, 0.646, 12.567], [7.998, 12.498, 3.5], [0.439, 4.812, 4.867], [6.184, 6.584, 2.457], [14.402, 7.81, 4.376], [8.324, 13.384, 14.382], [15.315, 6.659, 12.187], [9.014, 8.775, 3.429], [11.818, 12.404, 11.964], [5.246, 3.446, 11.102], [15.055, 11.534, 1.557], [5.268, 12.663, 6.796], [4.87, 13.52, 11.38], [7.943, 2.916, 8.142], [6.758, 1.588, 13.851], [9.33, 14.863, 0.768], [11.253, 14.343, 5.337], [13.581, 11.629, 4.272]], "Te": [[9.468, 13.691, 11.952], [0.186, 4.407, 10.883], [7.656, 11.987, 5.986], [11.309, 2.622, 2.931], [7.048, 7.458, 0.165], [2.862, 8.309, 2.315], [3.657, 14.114, 5.351], [13.053, 8.068, 6.681], [13.669, 4.569, 6.702], [12.357, 5.951, 10.508], [9.787, 10.962, 2.288], [0.331, 11.309, 10.993], [2.645, 4.803, 7.667], [3.814, 5.583, 2.402], [6.197, 4.883, 8.07], [9.94, 15.065, 7.526], [7.154, 10.088, 12.186], [0.466, 12.072, 8.355], [3.162, 11.872, 14.793], [1.542, 15.145, 14.845], [1.806, 8.095, 13.338], [10.024, 7.23, 9.713], [9.983, 7.874, 5.701], [6.685, 1.392, 10.073], [2.899, 1.741, 0.932], [12.162, 11.251, 14.269], [8.225, 10.811, 14.783], [13.963, 13.871, 11.263], [1.964, 2.701, 5.078], [14.276, 5.621, 2.848], [4.534, 1.302, 7.971], [5.916, 12.861, 2.006], [9.962, 9.175, 11.692], [9.402, 14.722, 3.433], [14.974, 11.519, 14.321], [0.19, 8.008, 8.176], [6.372, 13.155, 9.238], [4.17, 11.054, 12.2], [12.512, 1.206, 10.945], [9.221, 4.037, 1.578], [6.754, 5.568, 10.739], [15.152, 1.655, 13.572], [11.705, 11.827, 6.038], [13.399, 13.514, 2.462], [11.337, 10.98, 9.823], [10.266, 5.377, 13.701], [10.553, 6.808, 2.358], [5.833, 3.32, 4.762], [10.877, 7.675, 15.0], [13.969, 5.591, 14.222], [8.687, 2.466, 12.254], [12.93, 2.257, 0.713], [11.695, 0.014, 14.905], [13.936, 1.804, 7.282], [0.579, 7.058, 0.582], [5.926, 14.421, 13.739], [4.448, 9.476, 0.239], [13.547, 0.206, 4.734], [1.483, 7.269, 5.433], [7.401, 5.171, 14.044], [2.528, 14.641, 8.494], [0.716, 11.331, 5.211], [3.557, 10.63, 7.332], [13.46, 9.576, 2.62], [6.079, 7.296, 6.039], [2.673, 14.972, 11.235], [7.93, 8.643, 7.484], [2.036, 11.519, 2.741], [4.659, 3.115, 13.613], [5.358, 15.117, 3.445], [2.935, 2.943, 9.723], [7.606, 1.62, 1.051], [1.071, 1.162, 2.979], [7.784, 1.514, 5.979], [5.292, 10.143, 9.446], [10.274, 3.835, 8.697], [6.338, 8.957, 3.656], [4.092, 6.717, 12.108], [7.808, 5.091, 4.057], [13.08, 13.112, 8.431], [3.542, 7.776, 9.664], [0.88, 3.932, 14.921], [13.879, 8.327, 10.705]]}}, "notes_on_the_results": {"why_null": "Values of youngs_modulus_gpa, bulk_modulus_gpa and shear_modulus_gpa that aren't known to be sound are left out."}, "run_times": ["melt and quench on a learned NEP in LAMMPS, and an anneal on PET-MAD-S 1.6, of which only 4 hot melts are used here, 6 runs (97 to 104 atoms): 1,114 to 1,553 s each on 4 vCPUs (AMD EPYC).", "r²SCAN+rVV10 dynamics in the DFT code, for one of a quench's four stages, 16 runs (97 to 104 atoms): 153 to 231 s each on one H100.", "r²SCAN+rVV10 relaxation, 4 runs (97 to 104 atoms): 105 to 143 s each on 8 vCPUs (AMD EPYC).", "r²SCAN optical spectrum and HSE06 levels in the DFT code, 4 runs (97 to 104 atoms): 135 to 716 s each on 16 vCPUs (AMD EPYC, Intel Xeon).", "r²SCAN+rVV10 elastic constants in the DFT code, with the ions' moves proposed by the learned potential PET-MAD-S 1.6, 4 runs (97 to 104 atoms): 250 to 297 s each on 16 vCPUs (AMD EPYC).", "r²SCAN response to a field in the DFT code, 3 runs (97 to 104 atoms): 26 to 35 s each on one H100.", "r²SCAN+rVV10 force constants in the DFT code, along moves proposed by the learned potential PET-MAD-S 1.6, 3 runs (97 to 104 atoms): 182 to 285 s each on 16 vCPUs (Intel Xeon)."]}